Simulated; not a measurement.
{"material": "amorphous AlN", "defect": "Yb in place of Al", "method": "These results are calculated by density functional theory, in the hybrid HSE06 unless a key names another functional. The film is modelled by 6 periodic cells, with no surface, which were chosen from 12 for a low energy and a wide gap. First the learned potential PET-MAD-S 1.6 quenched them from the melt at about 100 K/ps, with springs to keep hot anions from pairing. r²SCAN then aged each by keeping whichever of over 100 local disturbances lowered it, and r²SCAN+rVV10 relaxed it to zero stress. Plain r²SCAN then relaxed its atoms once more. Each site is a random Al atom of a cell. The film only relaxes about the defect, and isn't melted or annealed with it, so an impurity that was there during growth may be bonded otherwise. Our plane-wave PAW DFT code relaxed each charge at fixed volume and spin, first in r²SCAN (500 eV) from distorted starts and from the neighbouring charges' structures, and then in HSE06 (450 eV) from the best of those, at the k-point (¼, ¼, ¼), with Γ too for the band edges. Spin–orbit coupling and zero-point motion are left out. Charged cells have Kumagai and Oba's correction, and vertical levels that of Gake et al., both in our own code, with the film's dielectric constants from perturbation theory in r²SCAN, at Γ in one to three of its cells.", "known_error": "In our tests, mostly on vacancies, H and main-group guests in oxides and nitrides, a site's thermodynamic level in HSE06 moved by 0.05 eV in VASP at the same structures (root mean square), by 0.2 in a cell four times as large, and by 0.2 with 60% more starts, which moved a mean of six sites by 0.1. Most hardly moved, and a few by 1 eV or more. Those starts moved HSE06's vertical levels by 0.4 eV, and formation energies in both HSE06 and r²SCAN by 0.2, apart from two sites in Si₃N₄. Where we compared them, HSE06's gaps of such cells lay from about 1.5 eV under measured ones (SiO₂ and AlN) to about 1 over (Nb₂O₅), so whether a level near an edge is in a real film's gap isn't settled.", "check_against_measurements": "We found no measured level of an identified defect in an amorphous nitride. In HSE06, eleven vertical levels in amorphous oxides were 0.9 eV from measured absorption, photoemission and detrapping energies (root mean square), which misses our bar of 0.6, though an absorption also has the attraction that these leave out. The error in a change was 1.2 eV, against 2.1 for predicting none. HSE06's thermodynamic levels in two silicate glasses failed against redox potentials in melts: under 80% of pairs were in order, and changes were worse than predicting none. A melt compensates each charge and these cells don't, and the errors follow the defect's charge, by about 1 eV for each unit.", "warnings": ["Where a relaxed state has an unpaired hole on the film's anions, its spin was only tried parallel to the 4f shell's."], "definitions": "A level is the Fermi level at which two relaxed charges are equal in energy, whatever barrier lies between them. A vertical level keeps the atoms of its first charge, and has no attraction between electron and hole. Each method's edges are its own highest filled and lowest empty levels of the same cell with nothing added. They can be tail states, and they and the film's own traps can lie on the miscoordinated atoms that a fast quench leaves. U is the level at which a charge gains an electron less that at which it loses one. It is given only at sites where every carrier is on or beside the defect, and the spin on the Yb changes in both steps with no bond between anions made or broken, so its mean needn't be the difference of the mean levels. A carrier counts as spread if under about half of it lies in a sphere of 15 atoms' volume. So small a cell can't hold a shallow, hydrogen-like state. A state with no unpaired electron is spin-restricted. Each method has its own state of each charge, which is the lowest that it found, except that one with a spread carrier has to be 0.7 eV lower to count, and one with a carrier trapped elsewhere 0.5 eV. Charges that weren't tried can be lower, as the film itself can trap further carriers. A bond is any contact within 0.45 Å of the covalent radii's sum that no third atom bridges at over 80°. Formation energies have the Fermi level at the method's own valence edge, and exchange atoms with fcc Yb and fcc Al. They leave out what the glass itself gained, where undoing the defect shows a gain. If the Yb held all the change, its formal valence would be the charge plus 3. An atom's spin or share is that in its Voronoi cell.", "charges_tried": ["+1", "0", "−1"], "site": "2 of 6", "place_angstrom": [9.69, 9.72, 7.01], "bonds_of_the_Al_that_was_there_in_r2scan": "N at 1.83, N at 1.83, N at 1.85, N at 1.92 Å", "the_host_cells_atoms_by_number_of_bonds_in_r2scan": {"Al": {"4": 53, "5": 1}, "N": {"3": 3, "4": 47, "5": 4}}, "structure_before_relaxing_made_from_the_r2scan_host": {"lattice_angstrom": [[10.742, 0.172, 0.075], [0.171, 10.471, 0.019], [0.075, 0.019, 10.5]], "positions_angstrom": {"Al1": [7.96, 9.55, 8.85], "Al2": [1.44, 8.72, 1.85], "Al3": [10.16, 3.33, 4.6], "Al4": [1.28, 1.57, 2.38], "Al5": [2.78, 4.2, 3.59], "Al6": [6.83, 9.28, 5.99], "Al7": [10.4, 0.65, 5.07], "Al8": [3.72, 4.51, 6.25], "Al9": [6.94, 7.58, 0.32], "Al10": [4.84, 2.05, 5.24], "Al11": [8.0, 5.12, 9.97], "Al12": [9.15, 7.67, 5.15], "Al13": [3.3, 7.26, 6.69], "Al14": [6.4, 3.87, 7.47], "Al15": [8.23, 5.8, 2.76], "Al16": [6.17, 9.57, 2.76], "Al17": [10.28, 2.61, 10.4], "Al18": [5.05, 0.64, 0.09], "Al19": [1.23, 2.84, 7.43], "Al20": [0.98, 8.17, 5.29], "Al21": [10.29, 7.04, 7.98], "Al22": [7.89, 0.33, 0.85], "Al23": [9.66, 4.16, 7.92], "Al24": [7.35, 6.65, 7.87], "Al25": [6.03, 6.6, 5.17], "Al26": [0.75, 3.98, 2.06], "Al27": [9.0, 8.18, 1.91], "Al28": [2.38, 1.64, 5.2], "Al29": [8.74, 3.0, 1.98], "Al30": [2.7, 0.1, 10.37], "Al31": [10.61, 9.78, 9.91], "Al32": [7.98, 2.14, 9.49], "Al33": [5.94, 2.25, 2.35], "Al34": [1.61, 10.34, 7.5], "Al35": [5.25, 5.43, 2.08], "Al36": [3.67, 3.27, 0.72], "Al37": [10.5, 6.81, 0.25], "Al38": [5.08, 8.67, 8.66], "Al39": [6.81, 4.18, 4.36], "Al40": [0.39, 6.34, 3.15], "Al41": [6.09, 0.75, 7.74], "Al42": [3.8, 10.45, 2.84], "Al43": [4.26, 8.19, 0.99], "Al44": [1.86, 4.78, 9.13], "Al45": [0.87, 5.23, 5.67], "Al46": [8.82, 1.64, 6.78], "Al47": [7.56, 1.15, 4.05], "Al48": [3.49, 7.35, 3.75], "Al49": [4.03, 9.53, 5.79], "Al50": [2.53, 5.95, 1.22], "Al51": [3.65, 2.29, 8.17], "Al52": [4.74, 5.85, 9.6], "Al53": [2.29, 7.85, 9.4], "N54": [0.79, 4.61, 3.87], "N55": [3.53, 5.72, 2.81], "N56": [0.39, 3.41, 9.02], "N57": [9.34, 7.14, 3.39], "N58": [7.48, 7.48, 6.11], "N59": [5.32, 9.75, 7.14], "N60": [4.55, 7.74, 5.32], "N61": [1.57, 7.81, 3.53], "N62": [0.93, 6.51, 9.1], "N63": [2.83, 3.93, 7.79], "N64": [2.39, 3.09, 2.1], "N65": [3.68, 1.76, 9.99], "N66": [10.7, 3.88, 6.39], "N67": [8.13, 2.98, 7.82], "N68": [7.93, 10.48, 7.16], "N69": [1.64, 9.71, 9.27], "N70": [3.88, 7.24, 8.48], "N71": [10.51, 8.65, 0.97], "N72": [5.34, 3.69, 1.46], "N73": [2.52, 7.71, 0.72], "N74": [2.37, 1.4, 7.1], "N75": [3.26, 4.91, 10.36], "N76": [5.11, 0.66, 1.93], "N77": [10.51, 0.79, 7.04], "N78": [9.68, 8.77, 8.57], "N79": [5.3, 2.29, 7.2], "N80": [2.29, 8.91, 6.43], "N81": [6.5, 5.85, 3.45], "N82": [7.02, 9.94, 4.32], "N83": [5.84, 4.86, 5.97], "N84": [10.11, 9.33, 5.25], "N85": [6.37, 5.2, 8.84], "N86": [0.86, 1.57, 4.19], "N87": [4.47, 8.69, 2.73], "N88": [8.46, 3.47, 0.13], "N89": [6.22, 2.47, 4.19], "N90": [2.58, 5.88, 5.79], "N91": [8.96, 5.8, 8.41], "N92": [6.87, 8.1, 9.02], "N93": [9.37, 0.86, 10.11], "N94": [3.4, 3.2, 4.99], "N95": [10.62, 6.93, 6.13], "N96": [10.56, 2.64, 1.69], "N97": [3.75, 0.51, 4.64], "N98": [8.46, 6.46, 0.81], "N99": [8.97, 1.82, 4.99], "N100": [5.36, 6.72, 0.66], "N101": [0.66, 5.66, 1.41], "N102": [6.74, 0.72, 9.64], "N103": [7.73, 1.5, 2.19], "N104": [7.48, 9.09, 1.38], "N105": [2.2, 10.48, 1.74], "N106": [8.65, 4.13, 3.47], "N107": [4.48, 9.54, 10.19], "Yb108": [9.69, 9.72, 7.01]}}, "gap_in_hse06_ev": 3.49, "gap_in_r2scan_ev": 2.74, "levels": [{"charges": "+1/0", "above_valence_edge_in_hse06_ev": 0.43, "below_conduction_edge_in_hse06_ev": 3.06, "above_valence_edge_in_r2scan_ev": -0.11, "notes_on_hse06": ["Here a carrier lies mainly on the film's atoms beyond the defect's first neighbours at charge +1, in a trap that the film has anyway or that the defect made."]}, {"charges": "0/−1", "above_valence_edge_in_hse06_ev": 2.62, "below_conduction_edge_in_hse06_ev": 0.87, "above_valence_edge_in_r2scan_ev": 1.59}], "vertical_levels": [{"from_charge": "0", "to_charge": "−1", "above_valence_edge_in_hse06_ev": 3.32, "below_conduction_edge_in_hse06_ev": 0.17}, {"from_charge": "−1", "to_charge": "0", "above_valence_edge_in_hse06_ev": 1.89, "below_conduction_edge_in_hse06_ev": 1.6}], "states_in_hse06": [{"charge": "+1", "unpaired_electrons": 2, "carriers": "some trapped elsewhere in the film", "lowest_of_the_charges_tried_at_fermi_levels": "below 0.43 eV", "formation_energy_in_r2scan_ev": 2.17, "correction_included_in_hse06_ev": 0.51, "bonds_of_the_added_Yb": "N at 2.11, N at 2.17, N at 2.23, N at 2.35, N at 2.43, N at 2.82 Å", "atoms_with_most_spin": [{"atom": "Yb108", "spin": 0.98}, {"atom": "N72", "spin": 0.84, "from_the_added_atom_angstrom": 8.1, "bonds": "Al at 1.88, Al at 1.94, Al at 1.96 Å"}], "other_minima": [{"uncorrected_energy_over_this_in_hse06_ev": 0.54, "unpaired_electrons": 2, "carriers": "on or beside the defect"}, {"uncorrected_energy_over_this_in_hse06_ev": 2.15, "unpaired_electrons": 0, "carriers": "on or beside the defect"}], "unpaired_electrons_tried_in_either_method": [0, 2], "starts": {"HSE06": 4, "r²SCAN": 17}, "largest_force_ev_per_angstrom": 0.044, "relaxed_positions_of_atoms_that_moved_over_0.15_angstrom": {"Al6": [6.66, 9.24, 5.98], "Al7": [10.41, 0.75, 4.89], "Al9": [7.11, 7.6, 0.41], "Al12": [8.99, 6.99, 5.17], "Al15": [8.26, 5.83, 2.6], "Al20": [1.0, 8.31, 5.0], "Al21": [10.26, 7.0, 8.14], "Al27": [9.35, 8.78, 2.72], "Al37": [10.35, 6.9, 0.42], "N61": [1.69, 7.71, 3.44], "N71": [10.52, 8.72, 1.17], "N77": [10.46, 0.6, 6.83], "N78": [9.62, 8.68, 8.75], "N84": [10.24, 9.5, 4.37], "N86": [0.87, 1.74, 4.17], "N95": [10.56, 7.11, 6.15], "N98": [8.46, 6.3, 0.73], "N104": [7.66, 9.07, 1.57], "Yb108": [9.54, 9.27, 6.6]}}, {"charge": "0", "unpaired_electrons": 1, "carriers": "on or beside the defect", "lowest_of_the_charges_tried_at_fermi_levels": "above 0.43 eV and below 2.62 eV", "formation_energy_in_r2scan_ev": 2.06, "bonds_of_the_added_Yb": "N at 2.12, N at 2.17, N at 2.23, N at 2.35, N at 2.43, N at 2.82 Å", "atoms_with_most_spin": [{"atom": "Yb108", "spin": 0.97}], "other_minima": [{"uncorrected_energy_over_this_in_hse06_ev": 0.28, "unpaired_electrons": 1}], "unpaired_electrons_tried_in_either_method": [1], "starts": {"HSE06": 2, "r²SCAN": 9}, "largest_force_ev_per_angstrom": 0.041, "relaxed_positions_of_atoms_that_moved_over_0.15_angstrom": {"Al6": [6.66, 9.23, 5.98], "Al7": [10.4, 0.74, 4.89], "Al9": [7.1, 7.59, 0.42], "Al12": [8.98, 6.97, 5.17], "Al15": [8.24, 5.83, 2.6], "Al20": [1.0, 8.3, 5.01], "Al21": [10.26, 6.99, 8.14], "Al27": [9.34, 8.78, 2.72], "Al37": [10.34, 6.9, 0.42], "N61": [1.69, 7.71, 3.45], "N71": [10.52, 8.72, 1.17], "N77": [10.45, 0.59, 6.83], "N78": [9.63, 8.68, 8.74], "N84": [10.24, 9.49, 4.37], "N86": [0.87, 1.73, 4.17], "N95": [10.55, 7.11, 6.15], "N98": [8.45, 6.3, 0.73], "N104": [7.66, 9.07, 1.57], "Yb108": [9.53, 9.27, 6.59]}}, {"charge": "−1", "unpaired_electrons": 0, "carriers": "on or beside the defect", "lowest_of_the_charges_tried_at_fermi_levels": "above 2.62 eV", "formation_energy_in_r2scan_ev": 3.65, "correction_included_in_hse06_ev": -0.09, "bonds_of_the_added_Yb": "N at 2.20, N at 2.24, N at 2.35, N at 2.43, N at 2.45, N at 2.85 Å", "unpaired_electrons_tried_in_either_method": [0], "starts": {"HSE06": 1, "r²SCAN": 10}, "largest_force_ev_per_angstrom": 0.047, "relaxed_positions_of_atoms_that_moved_over_0.15_angstrom": {"Al7": [10.41, 0.75, 4.9], "Al9": [7.11, 7.6, 0.41], "Al12": [8.99, 7.03, 5.18], "Al15": [8.24, 5.84, 2.61], "Al20": [0.97, 8.32, 5.0], "Al27": [9.36, 8.8, 2.72], "Al37": [10.33, 6.92, 0.39], "N61": [1.69, 7.7, 3.45], "N71": [10.53, 8.72, 1.18], "N77": [10.49, 0.67, 6.84], "N78": [9.62, 8.64, 8.84], "N84": [10.29, 9.53, 4.28], "N86": [0.87, 1.74, 4.17], "N98": [8.44, 6.3, 0.73], "N104": [7.65, 9.08, 1.57], "Yb108": [9.55, 9.26, 6.58]}}]}